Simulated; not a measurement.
{"material": "Pt₂Sn₃ on Si(111)", "family": "metallic compounds on silicon and germanium", "design": {"semiconductor": "Si", "face": "(111)", "contact": "Pt2Sn3"}, "name": "Pt₂Sn₃ on Si(111)", "semiconductor": "Si", "semiconductor_face": "(111)", "contact": "Pt2Sn3", "contact_structure": "relaxed from COD 1522860", "contact_space_group": "P6_3/mmc", "spin": "none, so any magnetic order is left out", "terminating_element": null, "segregated_element": null, "method": "Periodic cells of alternating semiconductor and contact, each with two interfaces and its own orientation of the contact, which takes the strain. The learned potential PET-MAD chose each cell's endings and arrangement. Our DFT code then relaxed all but the semiconductor's middle in r²SCAN (PAW, 480 eV). A barrier joins r²SCAN's Fermi level to the bulk's HSE06 band edges through the electrostatic potential in that middle, with spin–orbit coupling in the valence edge. It and the interface energy are means of the cell's two interfaces. The interface energy is against the bulk semiconductor and the strained contact, whose strain energy is the learned potential's, at the chemical potentials given, which are in the middle of any range that is left free, and against the pure element for any added atoms. That with no reservoir has each cell at the potentials that favour it least, of those that the two crystals allow. A relaxation has settled once its forces are under 0.12 eV/Å and the next step promises under 0.03 eV, or once they are under 0.35 eV/Å and two steps have gained under 0.03 eV.", "check_against_measurements": {"summary": "This method failed its comparison with measurements on such contacts. Against published barriers of 12 compound contacts on Si and Ge, half of them sputtered nitrides and most with one reading, it was 0.30 eV off (root mean square). The difference between two contacts was 0.36 eV off, which is worse than the 0.26 eV of predicting none, and had the right sign in only 7 of 18 pairs that differ by 0.2 eV or more. Three of the nitrides, including the worst miss, had an amorphous layer at the interface, which the calculation lacks, but it fails without them too. SiGe and interface energies are unchecked. So these values are this method's, and aren't known to be a real contact's.", "properties": {}}, "notes": ["with one cell, the barrier is that of the arrangement found, and another search could give a different one", "every interface is clean and at 0 K; the search lets the outer 3 to 4 Å of each crystal mix, which for a reactive metal can take up most or all of the contact, as that may be only 11 Å thick", "the search is short and can miss the lowest arrangement, and the barriers have no image lowering or band bending", "the k-mesh is shifted to leave out the zone's centre, so states at a band's very edge aren't sampled; a negative barrier means that the Fermi level lies in the band, and its size is rough", "VASP supplied the band edges' small steps from the k-mesh to the true extrema, and the spin–orbit shift"], "electron_barrier_eV": 0.54, "hole_barrier_eV": 0.58, "hse06_band_gap_eV": 1.12, "interface_energy_J_per_m2": 0.54, "interface_energy_with_no_reservoir_J_per_m2": 1.34, "values_are": "means over the cells", "cells_without_a_result": 0, "barrier_standard_error_eV": 0.14, "barrier_standard_error_is": "from the 0.14 eV by which such a contact's cells usually scatter", "chemical_potentials_against_the_elements_eV": {"Si": 0.0, "Pt": -0.73, "Sn": -0.49}, "cells": [{"contact_face": "(0001)", "contact_strains_percent": [1.6, 1.6], "area_angstrom2": 51.3, "formula": "Pt27Si60Sn30", "electron_barrier_eV": 0.54, "hole_barrier_eV": 0.58, "interface_energy_J_per_m2": 0.54, "rough_electron_barriers_at_the_semiconductors_upper_and_lower_faces_from_the_field_in_its_middle_eV": [0.64, 0.44], "depth_of_the_deepest_atom_whose_bonding_differs_from_the_bulks_angstrom": 3.9, "k_mesh": [4, 4, 1], "largest_force_eV_per_angstrom": 0.116, "relaxation_settled": true, "thickest_mixed_layer_angstrom": 1.5, "contact_atoms": 57, "contact_atoms_over_3.6_angstrom_from_the_semiconductors": 42, "structure_from_the_learned_potential": {"lattice_angstrom": [[7.693, 0.0, 0.0], [-3.846, 6.662, 0.0], [-3.712, 1.075, 46.536]], "species": ["Pt", "Pt", "Pt", "Sn", "Sn", "Sn", "Pt", "Pt", "Pt", "Pt", "Si", "Si", "Si", "Si", "Si", "Si", "Pt", "Si", "Si", "Si", "Si", "Si", "Si", "Si", "Si", "Si", "Si", "Si", "Si", "Si", "Si", "Si", "Si", "Si", "Si", "Si", "Si", "Si", "Si", "Si", "Si", "Si", "Si", "Si", "Si", "Si", "Si", "Si", "Si", "Si", "Si", "Si", "Si", "Si", "Si", "Si", "Si", "Si", "Si", "Si", "Si", "Si", "Si", "Si", "Si", "Pt", "Si", "Si", "Si", "Si", "Si", "Si", "Pt", "Pt", "Pt", "Sn", "Sn", "Sn", "Pt", "Pt", "Pt", "Sn", "Sn", "Sn", "Sn", "Sn", "Sn", "Pt", "Pt", "Pt", "Sn", "Sn", "Sn", "Pt", "Pt", "Pt", "Sn", "Sn", "Sn", "Sn", "Sn", "Sn", "Pt", "Pt", "Pt", "Sn", "Sn", "Sn", "Pt", "Pt", "Pt", "Sn", "Sn", "Sn", "Sn", "Sn", "Sn"], "cartesian_positions_angstrom": [[5.914, 2.712, -15.232], [1.994, 5.028, -14.973], [2.004, 0.56, -14.945], [0.709, 2.796, -13.933], [4.551, 0.578, -13.937], [4.385, 5.165, -13.616], [5.326, 2.857, -12.582], [1.651, 0.6, -12.025], [2.098, 6.066, -11.802], [-0.01, 4.071, -11.607], [3.331, 2.232, -11.508], [-0.489, 1.611, -11.482], [-0.249, 6.352, -10.787], [2.117, 3.972, -10.591], [4.144, 5.934, -10.481], [-2.118, 4.018, -10.49], [5.163, 1.554, -10.002], [-0.062, 6.668, -8.373], [1.947, 3.42, -8.283], [-3.751, 6.576, -8.223], [5.775, 3.302, -8.206], [5.816, 1.007, -7.531], [1.939, 1.168, -7.496], [0.016, 4.459, -7.472], [3.877, 4.402, -7.386], [1.923, 1.11, -5.104], [0.0, 4.442, -5.104], [5.77, 1.11, -5.104], [3.846, 4.442, -5.104], [3.846, 2.221, -4.318], [1.923, 5.552, -4.318], [0.0, 2.221, -4.318], [-1.923, 5.552, -4.318], [3.846, 2.221, -1.963], [1.923, 5.552, -1.963], [0.0, 2.221, -1.963], [-1.923, 5.552, -1.963], [-1.923, 3.331, -1.178], [-3.846, 6.662, -1.178], [1.923, 3.331, -1.178], [0.0, 6.662, -1.178], [-1.923, 3.331, 1.178], [-3.846, 6.662, 1.178], [1.923, 3.331, 1.178], [0.0, 6.662, 1.178], [0.0, 4.442, 1.963], [1.923, 1.11, 1.963], [3.846, 4.442, 1.963], [5.77, 1.11, 1.963], [0.0, 4.442, 4.318], [1.923, 1.11, 4.318], [3.846, 4.442, 4.318], [5.77, 1.11, 4.318], [1.923, 5.552, 5.104], [3.846, 2.221, 5.104], [-1.923, 5.552, 5.104], [0.0, 2.221, 5.104], [-0.016, 2.274, 7.421], [-1.886, 5.533, 7.428], [2.004, 5.605, 7.514], [3.776, 2.197, 7.544], [5.721, 3.314, 8.186], [0.12, 0.077, 8.188], [0.008, 6.593, 8.323], [1.839, 3.38, 8.352], [1.283, 5.385, 10.107], [0.75, 0.455, 10.432], [5.535, 3.266, 10.511], [1.211, 2.849, 10.778], [-0.888, 6.33, 10.967], [3.372, 4.187, 11.093], [5.298, 0.972, 11.145], [-0.572, 4.155, 11.999], [3.221, 1.908, 12.025], [3.158, 6.341, 12.142], [0.732, 1.715, 13.445], [4.736, 3.978, 13.551], [0.815, 6.079, 13.651], [-0.419, 3.852, 14.858], [3.47, 1.637, 14.828], [3.463, 6.075, 14.914], [6.0, 1.643, 15.795], [2.158, 3.838, 15.773], [-1.687, 6.126, 15.802], [3.428, 6.094, 17.666], [3.436, 1.669, 17.648], [-0.42, 3.885, 17.64], [5.994, 1.668, 18.553], [2.138, 3.88, 18.545], [-1.692, 6.112, 18.554], [0.864, 1.647, 19.941], [4.713, 3.87, 19.944], [0.868, 6.086, 19.942], [5.995, 1.625, 21.333], [2.148, 3.849, 21.328], [-1.7, 6.068, 21.333], [3.43, 6.073, 22.241], [3.429, 1.63, 22.238], [-0.418, 3.85, 22.24], [5.994, 1.633, 24.099], [2.148, 3.855, 24.089], [-1.697, 6.074, 24.1], [3.427, 6.066, 25.009], [3.427, 1.64, 25.008], [-0.405, 3.852, 25.012], [0.861, 1.644, 26.387], [4.7, 3.86, 26.388], [0.86, 6.076, 26.393], [3.413, 6.114, 27.79], [3.437, 1.605, 27.786], [-0.458, 3.884, 27.797], [6.0, 1.663, 28.716], [2.144, 3.85, 28.608], [-1.741, 6.081, 28.703], [3.37, 6.092, 30.558], [3.465, 1.583, 30.519], [-0.412, 3.898, 30.573]]}, "structure_relaxed_in_r2scan": {"lattice_angstrom": [[7.693, 0.0, 0.0], [-3.846, 6.662, 0.0], [-3.626, 1.144, 46.535]], "species": ["Pt", "Pt", "Pt", "Sn", "Sn", "Sn", "Pt", "Pt", "Pt", "Pt", "Si", "Si", "Si", "Si", "Si", "Si", "Pt", "Si", "Si", "Si", "Si", "Si", "Si", "Si", "Si", "Si", "Si", "Si", "Si", "Si", "Si", "Si", "Si", "Si", "Si", "Si", "Si", "Si", "Si", "Si", "Si", "Si", "Si", "Si", "Si", "Si", "Si", "Si", "Si", "Si", "Si", "Si", "Si", "Si", "Si", "Si", "Si", "Si", "Si", "Si", "Si", "Si", "Si", "Si", "Si", "Pt", "Si", "Si", "Si", "Si", "Si", "Si", "Pt", "Pt", "Pt", "Sn", "Sn", "Sn", "Pt", "Pt", "Pt", "Sn", "Sn", "Sn", "Sn", "Sn", "Sn", "Pt", "Pt", "Pt", "Sn", "Sn", "Sn", "Pt", "Pt", "Pt", "Sn", "Sn", "Sn", "Sn", "Sn", "Sn", "Pt", "Pt", "Pt", "Sn", "Sn", "Sn", "Pt", "Pt", "Pt", "Sn", "Sn", "Sn", "Sn", "Sn", "Sn"], "cartesian_positions_angstrom": [[5.836, 2.651, -15.237], [1.909, 4.989, -14.918], [1.935, 0.527, -14.979], [0.592, 2.735, -13.927], [4.476, 0.562, -13.904], [4.345, 5.089, -13.603], [5.341, 2.793, -12.537], [1.738, 0.549, -12.104], [2.132, 6.04, -11.835], [-0.008, 4.078, -11.594], [3.322, 2.228, -11.471], [-0.443, 1.59, -11.436], [-0.223, 6.337, -10.782], [2.115, 3.979, -10.593], [4.166, 5.939, -10.497], [-2.103, 4.022, -10.475], [5.152, 1.508, -10.013], [-0.042, 6.68, -8.363], [1.962, 3.432, -8.279], [-3.755, 6.6, -8.243], [5.794, 3.317, -8.211], [5.83, 1.036, -7.515], [1.946, 1.172, -7.504], [0.029, 4.471, -7.466], [3.893, 4.42, -7.395], [1.923, 1.11, -5.104], [0.0, 4.442, -5.104], [5.77, 1.11, -5.104], [3.846, 4.442, -5.104], [3.846, 2.221, -4.318], [1.923, 5.552, -4.318], [0.0, 2.221, -4.318], [-1.923, 5.552, -4.318], [3.846, 2.221, -1.963], [1.923, 5.552, -1.963], [0.0, 2.221, -1.963], [-1.923, 5.552, -1.963], [-1.923, 3.331, -1.178], [-3.846, 6.662, -1.178], [1.923, 3.331, -1.178], [0.0, 6.662, -1.178], [-1.923, 3.331, 1.178], [-3.846, 6.662, 1.178], [1.923, 3.331, 1.178], [0.0, 6.662, 1.178], [0.0, 4.442, 1.963], [1.923, 1.11, 1.963], [3.846, 4.442, 1.963], [5.77, 1.11, 1.963], [0.0, 4.442, 4.318], [1.923, 1.11, 4.318], [3.846, 4.442, 4.318], [5.77, 1.11, 4.318], [1.923, 5.552, 5.104], [3.846, 2.221, 5.104], [-1.923, 5.552, 5.104], [0.0, 2.221, 5.104], [0.013, 2.258, 7.42], [-1.878, 5.526, 7.422], [1.998, 5.576, 7.505], [3.803, 2.175, 7.549], [5.754, 3.311, 8.182], [0.103, 0.052, 8.182], [0.011, 6.575, 8.337], [1.871, 3.349, 8.361], [1.358, 5.362, 10.09], [0.773, 0.414, 10.424], [5.588, 3.258, 10.504], [1.25, 2.81, 10.784], [-0.862, 6.268, 10.894], [3.402, 4.073, 11.137], [5.324, 0.964, 11.13], [-0.509, 4.128, 11.99], [3.259, 1.744, 12.098], [3.156, 6.282, 12.118], [0.674, 1.736, 13.444], [4.713, 4.04, 13.569], [0.763, 6.151, 13.615], [-0.475, 3.918, 14.832], [3.414, 1.73, 14.858], [3.392, 6.119, 14.896], [5.972, 1.711, 15.814], [2.106, 3.904, 15.799], [-1.732, 6.196, 15.794], [3.405, 6.145, 17.644], [3.422, 1.745, 17.65], [-0.442, 3.946, 17.628], [5.991, 1.724, 18.553], [2.12, 3.947, 18.562], [-1.709, 6.189, 18.532], [0.85, 1.674, 19.942], [4.698, 3.888, 19.963], [0.862, 6.107, 19.961], [6.002, 1.658, 21.333], [2.164, 3.859, 21.342], [-1.68, 6.088, 21.314], [3.44, 6.095, 22.23], [3.438, 1.635, 22.249], [-0.41, 3.867, 22.245], [5.992, 1.625, 24.097], [2.146, 3.836, 24.095], [-1.698, 6.054, 24.098], [3.418, 6.04, 24.984], [3.419, 1.614, 25.008], [-0.414, 3.825, 25.022], [0.855, 1.636, 26.371], [4.694, 3.85, 26.379], [0.862, 6.069, 26.369], [3.391, 6.103, 27.768], [3.396, 1.561, 27.79], [-0.48, 3.876, 27.807], [5.979, 1.66, 28.716], [2.138, 3.848, 28.615], [-1.781, 6.068, 28.736], [3.366, 6.101, 30.561], [3.462, 1.59, 30.518], [-0.399, 3.932, 30.563]]}}], "notes_on_the_results": {"notes": ["the search could add or remove atoms at the chemical potentials given, as if from a reservoir, and the interface energy includes what that gained; had the two crystals been their only source, with pure elements left over, the same cells would give 1.34 J/m², or less if those elements reacted in turn"]}, "run_times": ["structure search with the learned potential PET-MAD (117 atoms): 741 s on 16 vCPUs (AMD EPYC).", "r²SCAN relaxation in our DFT code (117 atoms): 79 s on 16 vCPUs (AMD EPYC).", "r²SCAN single point in our DFT code (117 atoms): 399 s on 16 vCPUs (AMD EPYC)."]}